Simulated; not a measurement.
{"title": "A matched pair for the selective deposition of Ru: RuCp₂, with no inhibitor, on oxidised TiN and on SiO₂", "precursor": "RuCp₂ [bis(cyclopentadienyl)ruthenium]", "co-reactant": "H₂ [hydrogen]", "series": ["Selective deposition: RuCp₂ [bis(cyclopentadienyl)ruthenium], with no inhibitor, on two surfaces. The first is each member in turn, and the second is amorphous SiO₂ with 4.1 OH per nm²", "Selective deposition: each precursor, with no inhibitor, on two surfaces. The first is TiN(111), with a full layer of O in the places of the next N, and H on one O in three, and the second is amorphous SiO₂ with 4.1 OH per nm²"], "method": "Plane-wave PAW DFT, on periodic slabs. Learned potentials quenched any glass and proposed the poses and paths, and r²SCAN+rVV10 refined the lowest, so it gives the structures, bond lengths and charges. The other functionals' energies are single points on those structures, with hybrids only where the slab has a gap. A lower pose or path may exist, and only a few sorts of first reaction were searched.", "known_errors": "Such calculations failed our test of whether they predict a measured selectivity. A kinetic rule, which we fixed beforehand, turned their energies into a call of growth on one surface, on the other, or with no selectivity. It was right for 22 of 50 published cases (44%), where always saying “no selectivity” is right for 25. Of the 25 selective cases it got 6 and had 3 backwards, and it called 9 of the other 25 selective. Where all the functionals agreed it was right for 19 of 38. On 24 further cases it got 11, as does that same guess. This tests the slabs, the energies and that rule together, and says nothing of any one energy's accuracy. The simpler comparisons of rates that are given here weren't tested themselves, and neither they nor the methods' agreement should be read as a forecast of whether or where a film grows. Each surface is one small, ideal patch, which is taken to stay as it is. A rate is that of the most reactive site that was found, however scarce, so a face with few such sites can seem as reactive as one with many. Steps, grain boundaries, dirt, later reactions, the precursor's decomposition in the gas and the growth of nuclei are left out, so a ratio of first steps' rates isn't a film's selectivity. This method's transition states missed our check against measurements: r²SCAN+rVV10 put 18 of 19, mostly of small molecules on silicon and metals, lower against the gas than experiments do, and was off by 0.38 eV on average (76% of their mean size, or 3.7 decades in a rate at 250 °C), and rev-vdW-DF2 by 0.30 eV (59%). A second check judged r²SCAN+rVV10's mean errors by pass marks that we fixed beforehand. Its measurements are mostly of small molecules, and its desorptions mostly of weakly bound ones, near 200 K. The 55 free-energy barriers to desorption from metals were 22% off, mostly too high, which passes, but is no better than guessing one value for all (rev-vdW-DF2 was 30% off, mostly too low, and misses). Without Au and Ag r²SCAN+rVV10's error is 32%, which would miss. The 31 on bare oxides and graphite were 18% off, which passes (rev-vdW-DF2 was 29% off, and misses). The 20 prefactors of desorption were 1.5 decades off, mostly too high, which only just passes, but is no better than guessing one value for all. The 16 free-energy barriers to a first reaction on metals were 26% off, mostly too low, which misses (rev-vdW-DF2 was 26% off, mostly too low, and misses). The 14 free-energy barriers to a layer's decomposition on metals were 51% off, mostly too high, which misses, and is no better than guessing one value for all (rev-vdW-DF2 was 50% off, and misses). The worst was four times too high, in a perfect layer that left its fragments no free site, and 3 more layers gave no value. The 10 chances that a precursor reacts at a collision were 4.2 decades off, too high in 8, which misses, and is no better than guessing one value for all (rev-vdW-DF2 was 4.0 decades off, too high in 8, and misses). About half of those references are our estimates from the dose that saturates a face, whereas the calculation is for its best site. The 12 chances that H₂ or CH₄ reacts at a collision with a metal were 1.6 decades off, too high in 12, which passes (rev-vdW-DF2 was 1.0 decades off, too high in 10, and passes). The 43 full layers' densities were 27% off, which misses. On metals the outcome was right for 42 of 43 molecules that react on heating, and 18 of 27 that leave whole, which misses. Another 5 of its slowest cases hadn't ended. No rate was checked for a precursor of Mo, Ru or Hf, on a native oxide, or for any precursor on a layer. Our oxidised TiN ends in a closed, ordered layer, in which each O is bonded to three Ti, with no terminal OH or open Ti. In r²SCAN+rVV10 at 250 °C, eight inhibitors reacted 3 to 26 decades more slowly on it than on our amorphous TiO₂, so a real, disordered oxide on TiN may be far more reactive. The SiO₂ slab isn't in its lowest form. The values here count from the slab as it was prepared, unless they say otherwise.", "definitions": "Energies are electronic ones, in eV, with no zero-point term. A binding energy, a top and a reaction energy count from the surface and the molecule apart, and are negative where they lie lower. A reaction's top is its highest saddle, or what stands in for one, and its products may lie higher still. Its barrier is that top above the whole molecule's bound state, as it's given. No barrier was searched between that state and the gas or a path's start, so the desorption barrier is taken as the binding's size. A reaction's values are those of the site where its path was followed, and its product may lie lower at another. A table of the fastest reaction's rates takes each method's own fastest at each temperature. A star marks what is bound to the surface, and ·H a molecule or ligand that has taken up a hydrogen.", "rates": {"about": "Rates are by transition-state theory, from each named method's energies on r²SCAN+rVV10's structures, with a value for each temperature. The spread is the range of the methods' logarithms. rev-vdW-DF2 and optB88-vdW are close kin, so their agreement shows little. Gases are ideal, with their translation, rigid rotation, symmetry number and spin. Calculated vibrations are r²SCAN+rVV10's harmonic ones, of the whole molecule and of the surface's light atoms that it engages. A small imaginary one counts as real, and any under 50 cm⁻¹ is raised to that. Estimated vibrations come from a rule of ours, which turns a gas's rigid motions into soft vibrations and is fitted to calculated ones, so their prefactors are only typical ones. On 919 calculated states, most of them outside that fit, it misses the free energy's thermal part by 12% on average (about 13-fold in a rate at 280 °C), and by far more with bulky ligands, so it's shifted to match a like calculated state where there is one. Every site is taken to cover 0.2 nm², to match the calculated one, to ignore its neighbours and to trap each molecule that strikes it while it's empty. Desorption follows from that by detailed balance. “At once” marks a constant over kT/h, about 10¹³ s⁻¹, where this theory fails and no spread is given. A reaction's rate is how fast an unreacted site is converted for good, if that were its only reaction. A product can fall back until its by-product leaves, or until a further step uses it up, which is assumed to take a second. Only the time that a site spends unreacted is counted, so a rate can exceed that step's. The rate includes the wait for a molecule, so it can't exceed the collisions, and methods that all reach that limit may still differ on the barrier. Tunnelling, other conformers and a weakly bound molecule's free gliding are left out, so the spread isn't the whole error. These are single steps on an ideal face, and not rates of growth.", "celsius": [150, 250, 350], "pressures_Pa": {"precursor": 10, "co-reactant": 100}}, "surfaces": {"oxidised TiN": {"is": "TiN(111), with a full layer of O in the places of the next N, and H on one O in three", "note": "The full, ordered layer is an idealised ending.", "work_function_eV": {"r²SCAN+rVV10": 3.53}}, "SiO₂": {"is": "amorphous SiO₂ with 4.1 OH per nm²", "note": "This is one patch of 1.5 nm² of one glass, whose sites differ from each other and from other patches'. It has strained small rings, and hollows about 5 Å deep.", "slab's_band_edges_from_the_vacuum_eV": {"r²SCAN+rVV10": {"highest_filled": -8.15, "lowest_empty": -1.93}, "HSE06-D3(BJ)": {"highest_filled": -9.09, "lowest_empty": -1.75}}}}, "co_reactant_on_the_clean_surface": {"oxidised TiN": {"cell": "0.93 nm², 112 atoms before the gas, 3×3 k-points and 540 eV", "whole_molecule": {"shortest_distances_Å": {"its H to the face's H": 2.23}, "bader_charge_of_the_bound_molecule_e": 0.0, "binding_energy_eV": {"r²SCAN+rVV10": -0.08, "rev-vdW-DF2": -0.08, "optB88-vdW": -0.1, "spread": "0.02 eV"}, "vibrations": "calculated", "desorption": {"log10_prefactor_per_second_at_250_C": 12.7, "log10_rate_constant_per_second": {"r²SCAN+rVV10": [12.8, 12.8, 12.8], "rev-vdW-DF2": [12.8, 12.8, 12.8], "optB88-vdW": [12.6, 12.6, 12.6], "spread": [0.2, 0.2, 0.2]}}}, "fastest_reaction_by_r²SCAN+rVV10_at_250_C": {"equation": "OH* + H₂ → H* + H₂O", "sort": "condensation of its H–H with the face's O–H group", "lengths_at_its_top_Å": {"H–H, parting": 1.14, "H–O, forming": 1.04, "Ti–H, forming": 1.76}, "barrier_eV": {"r²SCAN+rVV10": 2.64, "rev-vdW-DF2": 2.62, "optB88-vdW": 2.71, "spread": "0.09 eV (3%)"}, "top_eV": {"r²SCAN+rVV10": 2.56, "rev-vdW-DF2": 2.54, "optB88-vdW": 2.6, "spread": "0.06 eV (2%)"}, "reaction_energy_with_the_by_product_in_the_gas_eV": {"r²SCAN+rVV10": 1.66, "rev-vdW-DF2": 1.53, "optB88-vdW": 1.62, "spread": "0.13 eV (8%)"}, "desorption_barrier_of_the_by_product_eV": {"r²SCAN+rVV10": 0.65, "rev-vdW-DF2": 0.59, "optB88-vdW": 0.62, "spread": "0.06 eV (9%)"}, "vibrations": "calculated", "log10_prefactor_per_second_at_250_C": 10.5}, "log10_rate_of_the_fastest_reaction_per_site_per_second": {"r²SCAN+rVV10": [-27.7, -21.6, -17.6], "rev-vdW-DF2": [-27.4, -21.4, -17.4], "optB88-vdW": [-28.1, -22.0, -17.9], "spread": [0.7, 0.6, 0.5]}, "other_reactions": [{"equation": "H₂ → H* + H*", "r²SCAN+rVV10": {"top_eV": 2.7, "reaction_energy_eV": 1.2}}]}}, "co_reactant_on_what_the_precursor_leaves_at_250_C": {"SiO₂": {"the_fragment": "It's the product of O–H* + RuCp₂ → O–Ru(C₅H₅)* + CpH. The fragment is taken as given. An atom that is called the face's may be the fragment's.", "cell": "1.45 nm², 111 atoms before the gas, 1×1 k-points and 540 eV", "whole_molecule": {"shortest_distances_Å": {"its H to the face's Ru": 1.76}, "its_most_stretched_bond": "H–H, by 13%", "bader_charge_of_the_bound_molecule_e": -0.02, "binding_energy_eV": {"r²SCAN+rVV10": -0.39, "rev-vdW-DF2": -0.32, "optB88-vdW": -0.32, "HSE06-D3(BJ)": -0.38, "ωB97M-V": -0.4, "spread": "0.08 eV (21%)"}, "vibrations": "calculated", "desorption": {"log10_prefactor_per_second_at_250_C": 15.2, "log10_rate_constant_per_second": {"r²SCAN+rVV10": [11.8, 12.4, 12.9], "rev-vdW-DF2": [12.6, "at once", "at once"], "optB88-vdW": [12.6, "at once", "at once"], "HSE06-D3(BJ)": [11.9, 12.5, 13.0], "ωB97M-V": [11.7, 12.3, 12.8], "spread": [0.9, null, null]}}}, "fastest_reaction_by_r²SCAN+rVV10_at_250_C": {"equation": "Ru(C₅H₅)* + H₂ → RuH* + CpH", "doubts": ["Some of these results are doubtful; see the notes after them."], "sort": "transfer of its hydrogen to the fragment's C₅H₅", "lengths_at_its_top_Å": {"H–H, parting": 3.1, "H–C, forming": 1.1, "Ru–H, forming": 1.58}, "barrier_eV": {"r²SCAN+rVV10": 1.33, "rev-vdW-DF2": 1.29, "optB88-vdW": 1.24, "HSE06-D3(BJ)": 1.42, "ωB97M-V": 1.52, "spread": "0.28 eV (21%)"}, "top_eV": {"r²SCAN+rVV10": 0.94, "rev-vdW-DF2": 0.97, "optB88-vdW": 0.92, "HSE06-D3(BJ)": 1.04, "ωB97M-V": 1.13, "spread": "0.21 eV (22%)"}, "reaction_energy_with_the_by_product_in_the_gas_eV": {"r²SCAN+rVV10": 4.0, "rev-vdW-DF2": 4.14, "optB88-vdW": 4.1, "HSE06-D3(BJ)": 3.87, "ωB97M-V": 3.74, "spread": "0.40 eV (10%)"}, "the_same_with_the_product_settled_to_a_lower_form_which_the_rates_do_not_use_eV": {"r²SCAN+rVV10": 2.6, "rev-vdW-DF2": 2.95, "optB88-vdW": 2.92, "HSE06-D3(BJ)": 2.49, "ωB97M-V": 2.49, "spread": "0.46 eV (18%)"}, "desorption_barrier_of_the_by_product_eV": {"r²SCAN+rVV10": 4.0, "rev-vdW-DF2": 4.05, "optB88-vdW": 4.04, "HSE06-D3(BJ)": 3.75, "ωB97M-V": 3.51, "spread": "0.54 eV (14%)"}, "vibrations": "calculated", "log10_prefactor_per_second_at_250_C": 12.4, "notes_on_the_results": {"doubts": ["By r²SCAN+rVV10 at 250 °C its product mostly falls back, so its rate rests on the assumed further step, and would be higher if that is quicker.", "Another proposed path, which might be lower, came to nothing in DFT."]}}, "log10_rate_of_the_fastest_reaction_per_site_per_second": {"r²SCAN+rVV10": [-12.3, -11.9, -11.7], "rev-vdW-DF2": [-13.2, -12.7, -12.3], "optB88-vdW": [-12.9, -12.4, -12.1], "HSE06-D3(BJ)": [-13.6, -12.9, -12.5], "ωB97M-V": [-15.0, -14.1, -13.5], "spread": [2.7, 2.2, 1.8]}, "other_reactions": [{"equation": "Ru(C₅H₅)* + H₂ → RuH(C₅H₅)* + H*, with that H on an atom that held the fragment", "r²SCAN+rVV10": {"top_eV": 0.51, "reaction_energy_eV": 0.4}, "notes_on_the_results": {"doubts": ["At 250 °C its product mostly falls back."]}}]}}, "comparison": {"about": "These are calculated steps on ideal slabs, and no forecast of whether or where a film grows, even where the methods agree. A rule that we built on such steps called 22 of 50 published cases of selective deposition rightly (44%), where always saying “no selectivity” gets 25. What follows comes from the same states as the rates above. The precursor's uptake is how often an empty site gains it for at least a second. Where the bound molecule stays that long, every collision is assumed to count, less any that a calculated saddle before that state turns back. Otherwise it's the collisions times the chance of its likeliest reaction that leaves its central atom there. It has a range where a product can fall back or carry that atom off, or where the whole molecule, if it ignored its neighbours, would fill most sites but leaves within a second, as the further step that uses that state up takes a second or no time. Where r²SCAN+rVV10 has a by-product leave within that second, its calculated exit is the further step, and gives no range.", "log10_of_the_precursor's_uptake_on_oxidised TiN_over_that_on_SiO₂": {"r²SCAN+rVV10": ["-9.3 to -4.5", -3.6, -3.7], "rev-vdW-DF2": ["-9.5 to -5.2", -4.4, -4.3], "optB88-vdW": ["-9.9 to -5.2", -3.9, -3.9], "spread": [0.7, 0.8, 0.6]}, "at_250_C": "By r²SCAN+rVV10, on oxidised TiN the precursor is taken up by reacting (O–H* + RuCp₂ → O–Ru(C₅H₅)* + CpH), at under 10^-10 s⁻¹. On oxidised TiN that reaction may have an easier way than the one that is given, so the rate may be too low. On SiO₂ the precursor is taken up by reacting (O–H* + RuCp₂ → O–Ru(C₅H₅)* + CpH), at under 10^-10 s⁻¹. Its calculated uptake is at least tenfold faster on SiO₂ by all 3 methods. It's under 10^-4 s⁻¹ on both by all 3 methods."}, "run_times": {"about": "Measured hours of all the calculations that this pair draws on, most of which other records share. A card is a GPU.", "programs": ["dft", "dft", "PET-MAD-S 1.6.0", "simple-dftd3 1.7"], "r²SCAN+rVV10": {"core_hours": 1506.73}, "rev-vdW-DF2": {"core_hours": 67.78}, "optB88-vdW": {"core_hours": 58.67}, "HSE06-D3(BJ)": {"core_hours": 29.04, "card_hours": 0.06}, "ωB97M-V": {"core_hours": 95.82, "card_hours": 0.15}, "searches, and other runs": {"core_hours": 268.11, "card_hours": 0.13}}}